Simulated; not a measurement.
{"formula": "Ca2MnFeO5", "space_group": "Pnma", "property": "altermagnetism and spin splitting", "method": {"name": "r²SCAN+U (U = 1.7 eV on Mn and 2.5 eV on Fe)", "program": "dft", "known_error": "Its classing of a given order agreed with a second analysis for all 137 antiferromagnets in our tests, and r²SCAN overstated the largest splitting by 40% in the one metal that we set against photoemission (Yang et al., arXiv:2405.12575)."}, "notes": ["In the calculated order, spins are opposed in all of the Fe–Fe pairs at 3.35 Å and in all of the Mn–Mn pairs at 3.79 Å. The real crystal's pattern can be another.", "A mean splitting is over a k-mesh with points where symmetry allows no splitting, which in our tests made it typically 5% too low, and can hide most of a small one.", "The search can miss an order that alternates from cell to cell, which would be no altermagnet. In our tests on 166 altermagnets that such a search had put below all other sorts of order, a missed one cut that lead by over 25% in a quarter of them, and lay below the altermagnet in two.", "The remaining notes are on the crystal's structure and ground state.", "In our tests on oxides, the gap in r²SCAN with a U missed measured ones by 0.5 eV on average, and was about as often too wide as too narrow.", "r²SCAN+U can choose the wrong magnetic order, or give one to a crystal that really has none."], "structure": {"cell": {"a": 5.283, "b": 15.433, "c": 5.426}, "sites": [["Ca", "8d", 0.0228, 0.1109, 0.4804], ["Mn", "4a", 0, 0, 0], ["Fe", "4c", 0.0534, 0.25, 0.9404], ["O", "4c", 0.4121, 0.25, 0.8854], ["O", "8d", 0.0288, 0.6425, 0.9319], ["O", "8d", 0.226, 0.5142, 0.2749]], "relaxed_in": "r²SCAN+U (U = 1.7 eV on Mn and 2.5 eV on Fe)", "starting_structure": "a calculated one from the Materials Project"}, "values": {"is_altermagnet": true, "largest_spin_moment_within_a_sphere_μB": 3.67, "wave_type": "d", "mean_splitting_in_the_top_1_eV_of_filled_states_eV": 0.012, "mean_splitting_in_the_bottom_1_eV_of_empty_states_eV": 0.005, "largest_splitting_in_those_filled_states_eV": 0.048, "is_clearly_below_other_sorts_of_order": true, "best_other_order_less_best_altermagnet_meV_per_magnetic_atom": 4.6}, "ground_state": {"method": "r²SCAN+U", "program": "dft", "energy_above_hull_meV_per_atom": 6, "magnetic_order": "antiferromagnetic"}, "notes_on_the_results": {"notes": ["It is an altermagnet, of d-wave type. No translation or inversion takes one spin's atoms to the other's, but a twofold screw rotation does. So the two spins' bands are split, with a sign that changes across two surfaces through Γ. Of the orders that were searched, the best that isn't an altermagnet lies 4.6 meV per Mn or Fe atom higher. That compares the best order of each sort on the structure and k-points of the search's rougher runs, and so leaves out what each gains by relaxing.", "The splittings leave out spin–orbit coupling, and are between each band and the same band of the other spin at its k-point. The largest splitting found in the top 1 eV of the filled states is 0.048 eV, between −0.15 and −0.10 eV from the valence top, at a point near k = (0.33, 0, 0.2). Bands are paired in order of energy, which understates a splitting where they cross. Here k is in the reciprocal axes of the conventional cell."]}}